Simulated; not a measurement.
{"step": "CCHNC* → CHC* + CN*", "face": "CoSi(100)", "about": "Part of a network of reactions for the thermal atomic layer deposition of CoSi on itself. The slab was cut from the crystal at rev-vdW-DF2's lattice (a = 4.419 Å), and is 7.5 Å thick, with its lowest 50% of atoms held and Co and Si outermost. In rev-vdW-DF2 it had the lowest surface energy, by only 1 to 3%, of 29 endings of 6 low-index faces that aren't polar, each in its smallest cell, at chemical potentials midway between those of the film's equilibria with its two neighbouring solids. In rev-vdW-DF2's tests of this slab with Cl, CO and an adatom, a finer k-mesh than the energies' moved an energy of adsorption by up to 0.008 eV (0.5%), a wider cell (where the site was the same) by 0.005 eV (0.3%), and more held layers by 0.01 eV (0.7%), where the percentages are of those energies' mean size. The clean slab has no moment in rev-vdW-DF2, but r²SCAN+rVV10 has a magnetic state that is 20 meV an atom lower, which isn't used.", "method": "Plane-wave PAW DFT in our DFT code. rev-vdW-DF2 made the structures and vibrations, from starts that learned potentials proposed, and r²SCAN+rVV10, optB88-vdW and RPBE are single points on those structures. optB88-vdW is close kin to rev-vdW-DF2, so their agreement shows little, and RPBE has no dispersion, so it binds large fragments too weakly. A star marks what is adsorbed. Each fragment is alone in its cell on a clean face, where a film that grows is crowded and rough. Energies are electronic, with no zero-point energy unless they say so. The slab is Co48Si48, with its lowest 48 atoms held, in a cell of 1.17 nm² by 22.5 Å, with a dipole correction. Its k-mesh is 2×2 shifted for structures and 3×3 for energies, which are extrapolated from a Gaussian smearing of 0.2 eV. Each energy had a search for lower electronic states. rev-vdW-DF2's also tested for a magnet, and the other methods have spin only where it found one. Wavenumbers are with the slab held still, so by the reduced mass the stretch of a bond to one of its atoms is too low, by up to about half where that atom is much the lighter. Reactants and products are each at their lowest found, and apart, from runs that aren't among those timed here. Atoms count as bonded within 1.22 times the sum of their covalent radii plus 0.1 Å, and hollows of different stacking aren't told apart.", "search": "The learned potential PET-MAD began 18 scans and 40 guesses with the bonds half made, and refined the lowest, which it also tried at 24 other places. Another learned potential climbed from 32 copies of the lowest tops. DFT tried 4 of the lowest paths, and a lower one may exist. Moves between sites and conformers are taken to be faster than the step. One calculator jumped between all these structures, which is the likely cause of any warning on its trajectory's energy.", "known_errors": ["Against 15 barriers of small molecules on Ru, Rh, Ir and NiAl, derived from measurements (three are those of functionals that match molecular beams, one of them RPBE), the mean absolute error was 0.41 eV (46% of the mean size) in rev-vdW-DF2, 0.50 (55%) in r²SCAN+rVV10, 0.35 (39%) in optB88-vdW and 0.16 (18%) in RPBE. On average rev-vdW-DF2 put the 7 from the gas 0.56 eV (77%) too low, the 5 splittings on the surface 0.29 eV (31%) too low and the 3 recombinations 0.28 eV (22%) too high. In rev-vdW-DF2, 29 differences between them of over 0.2 eV (0.87 on average) were 58% off, and 86% had the right sign. So rev-vdW-DF2 missed our pass mark (0.2 eV and 25%, with differences under 50% off and 85% right in sign). RPBE met it. Trends between faces are barely tested. No measured case had a halogen, a precursor or a large ligand, or was on Mo or a silicide.", "A random 162 steps were searched again on PET-MAD alone, about three times as hard and from another seed. In rev-vdW-DF2 its top was over 0.1 eV lower (about 14% of a typical barrier) in 24, and that much higher in 11. Only 10 of the lower ones were converged saddles that lead to the products, and those were at most 0.5 eV lower.", "As a test of the program alone, VASP made r²SCAN+rVV10 single points on the same structures for 1099 steps of smaller fragments without spin. Its barriers differed from our DFT code's by a mean 0.004 eV (0.6% of their mean size), and by at most 0.03."], "outcome": "The top is a saddle that was converged on DFT's forces, with a negative curvature along its mode. DFT relaxations from its two sides gave the structures before and after it. Those could stop at 0.05 eV/Å, so either may be a shelf and no true minimum.", "top_above_the_reactants_eV": {"rev-vdW-DF2": 0.99, "r²SCAN+rVV10": 1.01, "optB88-vdW": 0.9, "RPBE": 0.92, "range": "0.11 eV, 12% of their mean size (0.11 eV without RPBE)"}, "reaction_energy_eV": {"rev-vdW-DF2": 0.42, "r²SCAN+rVV10": 0.27, "optB88-vdW": 0.3, "RPBE": 0.13, "range": "0.29 eV, 104% of their mean size (0.15 eV without RPBE)", "signs": "agree"}, "rates": {"about": "By transition-state theory, at kT/h over the highest in free energy of the top and the two sides, with no tunnelling, diffusion or count of equivalent paths. Where two fragments meet, a constant is per site, and is to be multiplied by both coverages. The adsorbate's atoms vibrate harmonically on a rigid slab, with imaginary modes and those under 50 cm⁻¹ raised to that, which understates the entropy of what is loosely bound.", "°C": [200, 300, 400], "forward": {"rev-vdW-DF2_zero_point_change_to_the_top_eV": -0.09, "rev-vdW-DF2_prefactor_over_the_top_at_300_°C_per_s": "2.4e+13", "log10_rate_constant_per_s": {"rev-vdW-DF2": [3.7, 5.5, 6.7], "r²SCAN+rVV10": [3.5, 5.3, 6.6], "optB88-vdW": [4.7, 6.3, 7.4], "RPBE": [4.4, 6.1, 7.2], "range": [1.2, 1.0, 0.8], "range_without_RPBE": [1.2, 1.0, 0.8]}}, "backward": {"rev-vdW-DF2_zero_point_change_to_the_top_eV": -0.01, "rev-vdW-DF2_prefactor_over_the_top_at_300_°C_per_s": "3.9e+12", "log10_rate_constant_per_s": {"rev-vdW-DF2": [6.6, 7.7, 8.4], "r²SCAN+rVV10": [4.9, 6.2, 7.2], "optB88-vdW": [6.3, 7.4, 8.2], "RPBE": [4.2, 5.7, 6.7], "range": [2.4, 2.0, 1.7], "range_without_RPBE": [1.7, 1.5, 1.2]}}}, "in_rev-vdW-DF2": {"apart": {"CCHNC*": "C to 2 Co and 1 Si; C to 1 Co (×2)", "CHC*": "C to 1 Co and 1 Si; C to 1 Co", "CN*": "C to 1 Co and 1 Si; N to 1 Si"}, "along_the_path": {"before": {"eV_against_the_top_on_the_structures_mesh": -0.98, "parting_C2–N4_Å": 1.4, "bonded": "C to 2 Co and 1 Si; C to 1 Co (×2)"}, "top": {"eV_against_the_top_on_the_structures_mesh": 0.0, "parting_C2–N4_Å": 2.19, "bonded": "C to 2 Co and 1 Si; C to 1 Co (×2)"}, "after": {"eV_against_the_top_on_the_structures_mesh": -0.37, "parting_C2–N4_Å": 3.43, "bonded": "C to 2 Co and 1 Si (×2); C to 1 Co"}}, "at_the_top": {"bonds_to_the_slab_Å": {"C1–Si(s)": [1.84], "C1–Co(s)": [1.98, 2.0], "C2–Co(s)": [1.92], "C5–Co(s)": [1.84]}, "own_bonds_Å": {"C1–C2": 1.34, "C2–H3": 1.08, "N4–C5": 1.19}, "bader_charge_e": -1.51, "bader_charges_e": {"C1": -0.94, "C2": -0.11, "H3": 0.15, "N4": -1.2, "C5": 0.59}, "work_function_eV": {"clean": 4.79, "with_it": 5.18}, "d_band_centre_of_the_bonded_atoms_when_clean_eV": -1.15, "largest_move_of_a_slab_atom_Å": 0.41, "wavenumbers_cm-1": "253i 92 234 263 359 389 398 419 478 517 799 844 1384 1946 3173", "structure_Å": "C1 0.00 0.00 0.93; C2 0.85 -0.63 1.76; H3 0.86 -1.02 2.77; N4 2.44 0.69 2.48; C5 3.16 1.16 1.65; Co(s) 0.28 1.11 -0.71; Si(s) -1.63 -0.28 0.12; Co(s) 1.06 -1.41 0.02; Co(s) 3.96 1.65 0.07"}}, "run_times": ["a search for a fragment's poses with the learned potential PET-MAD (101 atoms): 795 s on 16 vCPUs (AMD EPYC).", "a search for a step's saddles with the learned potential PET-MAD (101 atoms): 1,804 s on 16 vCPUs (AMD EPYC).", "rev-vdW-DF2 search for a saddle and its ends in our DFT code, with the learned potential PET-MAD choosing the steps, 2 runs (101 atoms): 645 to 1,121 s each on 16 vCPUs (AMD EPYC, Intel Xeon).", "rev-vdW-DF2 relaxation of a slab in our DFT code (96 atoms): 26 s on 16 vCPUs (AMD EPYC).", "rev-vdW-DF2 single point on a slab in our DFT code, with a search for lower electronic states, 3 runs (96 to 101 atoms): 20 to 571 s each on 16 vCPUs (AMD EPYC).", "r²SCAN+rVV10 single point on a slab in our DFT code, with a search for lower electronic states, 2 runs (96 to 101 atoms): 140 to 201 s each on 16 vCPUs (AMD EPYC).", "optB88-vdW single point on a slab in our DFT code, with a search for lower electronic states, 2 runs (96 to 101 atoms): 38 to 75 s each on 16 vCPUs (AMD EPYC).", "RPBE single point on a slab in our DFT code, with a search for lower electronic states, 2 runs (96 to 101 atoms): 33 to 40 s each on 16 vCPUs (AMD EPYC).", "searches for saddles and their ends with a learned potential, and not DFT (101 atoms): 20 s on one shared H100.", "rev-vdW-DF2 force constants of an adsorbate by finite differences in our DFT code (101 atoms): 757 s on 16 vCPUs (AMD EPYC)."]}